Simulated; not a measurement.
{"formula": "Cs4K2CuSi2O8", "space_group": "P4_2/mnm", "property": "magnetic ground state among collinear orders", "method": {"name": "r²SCAN", "program": "dft", "known_error": "On insulators without a U in our tests, it told rightly whether a magnet has a net moment or is an antiferromagnet in 124 of 135, missed measured ordered moments by 0.4 μB on average, and gave an order to 9 of 22 that really have none. Its competing phases and elements may have used one too. Put on one zero, their energies agreed within 0.13 meV per atom in nine of ten, but about one magnetic run in fifty ended in another state."}, "notes": ["The moments are spins alone, and a site's is that within a sphere whose radius is about 0.4 of its atom's shortest bond.", "A label such as O2 counts that element's sites, in the structure's order."], "caution": "Some of these results are doubtful; see the notes after them.", "structure": {"cell": {"a": 10.468, "c": 6.105}, "sites": [["Cs", "8i", 0.1382, 0.6143, 0], ["K", "4f", 0.3973, 0.3973, 0], ["Cu", "2a", 0, 0, 0], ["Si", "4f", 0.1756, 0.1756, 0], ["O", "8i", 0.1477, 0.3285, 0], ["O", "8j", 0.1015, 0.1015, 0.207]], "relaxed_in": "r²SCAN", "starting_structure": "a measured one from the Crystallography Open Database"}, "values": {"magnetic_order": "ferromagnetic", "kind_of_order_is_decided_in_this_method": false, "net_moment_μB_per_formula_unit": 1.0, "magnetisation_T": 0.035, "site_moments_μB": {"Cu": 0.61, "O2": 0.09}, "list_of_orders": [{"order": "spins opposed in all of the Cu–Cu pairs at 6.10 Å and half at 8.01 Å", "energy_meV_per_magnetic_atom": -0.3}, {"order": "parallel spins", "energy_meV_per_magnetic_atom": 0}, {"order": "spins opposed in none of the Cu–Cu pairs at 6.10 Å and all at 8.01 Å", "energy_meV_per_magnetic_atom": 0.0}, {"order": "spins opposed in none of the Cu–Cu pairs at 6.10 Å and half at 8.01 Å", "energy_meV_per_magnetic_atom": 0.0}]}, "ground_state": {"method": "r²SCAN", "program": "dft", "energy_above_hull_meV_per_atom": 0}, "notes_on_the_results": {"notes": ["By their coarse meshes of k-points, the list's energies can be several meV off.", "The lowest orders that were compared lie within 1 meV per magnetic atom of each other, so in this method the crystal would order only below about 10 K, if at all, unless other pairs of spins couple more strongly.", "The magnetic order is undecided, since the lowest states are too close to rank with confidence. One of them has opposed spins and no net moment, and the values are for another.", "No state is clearly lower than this one, of those found from five collinear starts. The list's distances and energies, per Cu, are from rougher runs with fewer k-points, on the structure relaxed from parallel spins. With the full k-points, and relaxed only where that promised a gain, the best other state lies 0.3 meV per Cu lower. That is so slight that parallel spins are shown by convention. The gap depends on the order: in r²SCAN and on the same k-points, another state, with opposed spins and no net moment, has a gap that is 0.07 eV wider. The list leaves out the state without moments, which lies at +421.", "Without a U, the gap in r²SCAN of a compound with moments on an open d shell can be several times too narrow."]}}